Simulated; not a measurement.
{"formula": "YHfSn", "space_group": "P4/nmm", "property": "magnetic moments under pressure", "method": {"name": "r²SCAN, from cells of slightly less and more volume with the shape and atoms relaxed, at 0 K", "program": "dft", "known_error": "In our tests of r²SCAN on three strongly magnetic metals, the net moment's fall with pressure was within 12% of the measured one in two of them, but three times too small in YFe₂, and in 29 crystals whose d ln m/d ln V was 1 or more, another meta-GGA found no magnetic order in half, and typically differed by a factor of two in the rest."}, "notes": ["The values leave out spin–orbit coupling."], "caution": "The crystal's structure or ground state is in some doubt; see the notes after the results.", "structure": {"origin_choice": 2, "cell": {"a": 4.356, "c": 8.166}, "sites": [["Y", "2c", 0.25, 0.25, 0.3383], ["Hf", "2a", 0.75, 0.25, 0], ["Sn", "2c", 0.25, 0.25, 0.7353]], "relaxed_in": "r²SCAN", "starting_structure": "a calculated one from the Open Quantum Materials Database"}, "values": {"log_moment_slope_with_log_volume": null, "hydrostatic_bulk_modulus_GPa": 82.0}, "ground_state": {"method": "r²SCAN", "program": "dft", "energy_above_hull_meV_per_atom": 17, "magnetic_order": "ferromagnetic", "kind_of_order_is_decided_in_this_method": false}, "notes_on_the_results": {"notes": ["With 2% less and more volume (steps of 0.02 in ln V), and the shape and atoms relaxed, in the same magnetic order, the pressure changes by +1.71 and −1.57 GPa, which is a bulk modulus of 82.0 GPa. Each 1% of volume changes a by 0.33% and c by 0.34%.", "The moments are too weak for a slope, at 0.039 μB per atom. From the squeezed cell to the stretched one, the integral of the spin density's size is 0.032, 0.039 and 0.044 μB per atom.", "The remaining notes are on the crystal's structure and ground state.", "The magnetic order is undecided, since the lowest states are too close to rank with confidence. DFT often gives a metal weak moments that the real one lacks, so this one's may not be real."]}, "run_times": {"this_property": ["r²SCAN relaxation in a fixed cell, 5 runs (6 atoms, 576 k-points, spin-polarised): from 18 s to 28 s (both of those: 2 steps) on 16 vCPUs (AMD EPYC), summing to 1.9 min."]}}